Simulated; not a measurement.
{"property": "capture of carriers at a defect's level", "host": "bulk hexagonal BN", "formula": "BN", "space_group": "P6_3/mmc", "defect": "Mg on a site of B", "symbol": "Mg_B", "level": "(+1/0)", "series": ["Capture at the levels of Mg_B in bulk hexagonal BN", "Capture at the (+1/0) level of Mg_B in bulk hexagonal BN, alone and with a neighbouring defect", "Capture at the (+1/0) level of defects on a site of B in bulk hexagonal BN", "Capture at the (+1/0) level of Mg on a cation's site, in several hosts"], "method": "Every value is calculated by DFT, and not measured, in our plane-wave PAW DFT code. Each is under its method's name: the screened hybrid HSE06; DD-r²SCAN, which is r²SCAN with a share of 1/ε∞ = 0.262 of unscreened exact exchange; the middle-range hybrid HISS; or plain r²SCAN, whose gap is too narrow. The cell has 168 sites, on the measured lattice (Wyckoff, Crystal Structures, volume 1, 1963), with one mean-value k-point and smooth cutoffs centred on 480 eV (HSE06 and HISS) and 510 eV (DD-r²SCAN and r²SCAN). Each charge's start came from a search of many sites, shapes and spins in r²SCAN and HSE06, on an earlier build. HSE06 relaxed those starts. To find two states that a downhill path joins, one charge's structure is then given the other charge and relaxed. Each method relaxed both states at those spins, and followed each along the line through the minima, with closed shells kept unpolarised. Lower electronic states were searched for at both minima's structures, and not at the other points. The points take a looser SCF tolerance than the default, which moved a test's energy by under 0.2 meV. Where the carrier leaves its orbital on the defect, the difference of the two curves is extended as a straight line. Levels have Kumagai and Oba's correction (Phys. Rev. B 89, 195205), and count from that method's own band edges. The ions beyond the cell are added, as a second vibration that a point charge displaces, to the relaxation energies, Huang–Rhys factors, light, barriers and cross-sections. Cross-sections follow Alkauskas, Yan and Van de Walle (Phys. Rev. B 90, 075202), on each method's anharmonic curves. All take HSE06's electron–phonon coupling with the bands within 26 meV of the edge, uncorrected for the cell's charge, and a point charge's Sommerfeld factor at HSE06's harmonic mean mass. That analysis is by our own code. There is no spin–orbit coupling, dispersion term, vibrational entropy or narrowing of the gap by vibrations.", "lab_check": {"result": "This kind missed most of the marks that were set before it was compared with measurements. Only its levels passed. The figures are HSE06's, mostly for Si, Ge and GaN, and no gate oxide or silicon nitride was checked.", "levels": "Passed in HSE06 and DD-r²SCAN, and missed in the other two. 55 of 57 were found, and missed by 0.13 eV on average (10% of the gap), and by up to 0.67. DD-r²SCAN's missed by 0.13, HISS's by 0.18 and r²SCAN's by 0.28. Differences within a host missed by 0.14 eV, which is 90% of their mean size, though those over 0.2 eV had the right sign in 93% of pairs. The only three in oxides (Ga₂O₃ and ZnO) were all about 0.4 eV too shallow (34 to 71% of their depth). HSE06's gaps of GaN and AlN are 8% too narrow, and the other hybrids' 5 to 16% too wide. Oxides' gaps may be further off.", "relaxation_energies": "Missed. 20 were too large by 0.17 eV on average (53% of the measured mean), as an offset and not a factor, and the other hybrids' were larger still. In GaN about 0.07 eV of that comes from how the measured ones are defined. Changes within a host were good to 28%, and those over 0.1 eV had the right sign in 96% of pairs. Ten phonon energies were 37% too low, largely as they leave out the ions beyond the cell.", "light": "Missed. All 16 energies were too low, by 0.45 eV on average (17%; DD-r²SCAN's missed by 12% and HISS's by 11%) and by up to 1.3 in ZnO, though changes over 0.2 eV within a host all had the right sign. Ten widths in GaN were within 11% on average, but their order was unreliable.", "cross_sections": "Missed badly. 30 of 44 got a value. The 16 that release under three times their relaxation energy were off by a median factor of 10, and by up to 10⁵. The other 14 were off by a median factor of about 6,000, and by up to 10¹⁰ or more, nearly all too low, as were all 7 at attractive centres.", "barriers": "Missed. The cross-sections' own had a value for only 11, which missed by 0.02 eV on average, or as much as their size. Of the 16 classical barriers on the curves, 8 were under 0.1 eV, and the rest were 0.12 to 2.3 eV. So a high barrier or a small cross-section here doesn't show that the real capture is slow."}, "known_error": "A random sample, of 69 levels of 25 defects, was repeated in HSE06 in a cell about twice as large, at one k-point. In gaps over 2 eV the levels moved by 0.3% of the gap on average, the relaxation energies by 1.5% of their mean and the barriers by 5% of theirs. In narrower gaps those were 1.3%, 7% and 27%, the last mostly in a few cases. Cross-sections typically moved under twofold, but at worst by over 10⁵ (in Ge). By the later, fuller set of those repeats, about one in nine distances between the minima, and one in seven Huang–Rhys factors, moved by 10% or more. Searching 26 crossings in all coordinates changed their barriers by about 20% of their mean, and lowered 5 by over 0.1 eV. In a small cell, VASP's HSE06 repeated 172 sums of the two relaxation energies to 0.3% of their mean in the wider gaps, and to 0.5% in the narrower. In one more it ended in another electronic state, and was 55% higher. A barrier that rests on an extended curve is rough. Searching 61 defects again, with three times the random moves, found a lower state at 7 of their 183 stable charges (4%).", "definitions": "Q is the mass-weighted distance along the straight line from the higher charge's minimum (x = 0) to the lower's (x = 1). A charge's relaxation energy is its energy at the other's structure above its own minimum. Its phonon energy is from the cell's curvature along Q about that minimum, and its Huang–Rhys factor counts the phonons in its relaxation. A barrier on the curves is the least classical energy at which the two states meet, with the carrier at its band's edge. Tunnelling or a crossing off the line can make a real activation energy far lower, and a repulsive centre's field adds to it. Marcus's is (released − λ)²/4λ, for the mean relaxation energy λ, where the two are within twofold. A capture is inverted if it releases more than the final charge's relaxation energy. Light's energies are vertical ones, between the level and that band's edge. They're given where they lie in the gap and both charges keep the carrier on the defect, and don't show that it glows. A width is at half height, for a Gaussian. It takes one vibration along the line for all those in the cell, and so is narrower than they would give wherever soft and stiff ones both take part. A cross-section is for direct capture by many phonons alone, into one final structure, and is the coefficient over √(3kT/m), with the density-of-states mass. It leaves out capture through excited or hydrogen-like states, other vibrations, Auger capture and light, so a real one can be far larger. The carrier is taken to be in its band, though many oxides trap holes by themselves. A host's atom between the sites, with an empty site beside it, has sometimes just swung aside by about 1 Å, with its bonds whole. A small v is a vacancy.", "notes_with_values_in_HSE06_unless_they_name_another_method": ["Some of these results are doubtful; see the notes after them."], "band_gap_eV": {"HSE06": 5.54, "DD-r²SCAN": 6.74, "HISS": 6.26, "r²SCAN": 4.79}, "level_above_valence_band_eV": {"HSE06": 0.98, "DD-r²SCAN": 1.54, "HISS": 1.26, "r²SCAN": 0.57}, "distance_between_the_minima_u½Å": {"HSE06": 1.45, "DD-r²SCAN": 1.31, "HISS": 1.34, "r²SCAN": 2.0}, "longest_move_of_an_atom_Å": {"HSE06": 0.16, "DD-r²SCAN": 0.13, "HISS": 0.13, "r²SCAN": 0.3}, "part_of_each_relaxation_energy_from_ions_beyond_the_cell_eV": 0.12, "states": [{"charge": 1, "net_spin_μB": 2, "structure_in_HSE06": "One Mg lies between the sites, with 4 N at 1.99 to 2.11 Å. A 3-fold site of B is empty, 1.31 Å from the Mg.", "relaxation_energy_eV": {"HSE06": 0.56, "DD-r²SCAN": 0.61, "HISS": 0.63, "r²SCAN": 0.52}, "phonon_energy_meV": {"HSE06": 42, "DD-r²SCAN": 47, "HISS": 47, "r²SCAN": 31}, "Huang_Rhys_factor": {"HSE06": 11.0, "DD-r²SCAN": 11.0, "HISS": 12.0, "r²SCAN": 14.0}}, {"charge": 0, "net_spin_μB": 1, "structure_in_HSE06": "One Mg lies between the sites, with 4 N at 1.90 to 2.17 Å. A 3-fold site of B is empty, 1.19 Å from the Mg.", "relaxation_energy_eV": {"HSE06": 0.59, "DD-r²SCAN": 0.69, "HISS": 0.73, "r²SCAN": 0.48}, "phonon_energy_meV": {"HSE06": 44, "DD-r²SCAN": 54, "HISS": 55, "r²SCAN": 30}, "Huang_Rhys_factor": {"HSE06": 11.0, "DD-r²SCAN": 11.0, "HISS": 12.0, "r²SCAN": 12.0}}], "electron_capture": {"reaction": "Mg_B(+1) + e⁻ → Mg_B(0)", "centre": "attractive", "energy_released_eV": {"HSE06": 4.57, "DD-r²SCAN": 5.2, "HISS": 5.0, "r²SCAN": 4.21}, "barrier_rests_on_an_extended_curve_in": "HSE06, DD-r²SCAN, HISS and r²SCAN", "barrier_on_the_curves_eV": {"HSE06": "over 2.5", "DD-r²SCAN": "over 2.5", "HISS": "over 2.5", "r²SCAN": "over 2.5"}, "Marcus's_barrier_eV": {"HSE06": "over 2.5", "DD-r²SCAN": "over 2.5", "HISS": "over 2.5", "r²SCAN": "over 2.5"}, "emitted_light_eV": {"HSE06": 3.98, "DD-r²SCAN": 4.51, "HISS": 4.27, "r²SCAN": 3.73}, "its_width_at_0_K_eV": {"HSE06": 0.48, "DD-r²SCAN": 0.55, "HISS": 0.57}, "absorbed_light_that_frees_the_carrier_eV": {"HSE06": 5.12, "DD-r²SCAN": 5.81, "HISS": 5.63, "r²SCAN": 4.73}, "doubts_on_the_cross_section": "In HSE06 the capture releases over three times its relaxation energy, where one vibration gives far too little, and other routes usually take over. An attractive centre often captures much faster through its hydrogen-like states.", "direct_multiphonon_cross_section_at_300_K_cm²": {"HSE06": "under 1e-24", "DD-r²SCAN": "under 1e-24", "HISS": "under 1e-24", "r²SCAN": "under 1e-24"}, "in_HSE06": {"coupling_eV_per_u½Å": 0.021, "coupling_taken_at": "Mg_B(0)", "Sommerfeld_factor_at_300_K": 25.0}}, "hole_capture": {"reaction": "Mg_B(0) + h⁺ → Mg_B(+1)", "centre": "neutral", "energy_released_eV": {"HSE06": 0.98, "DD-r²SCAN": 1.54, "HISS": 1.26, "r²SCAN": 0.57}, "barrier_rests_on_an_extended_curve_in": "DD-r²SCAN and r²SCAN", "barrier_on_the_curves_eV": {"HSE06": 0.09, "r²SCAN": 0.0}, "Marcus's_barrier_eV": {"HSE06": 0.07, "DD-r²SCAN": 0.3, "HISS": 0.12, "r²SCAN": 0.0}, "emitted_light_eV": {"HSE06": 0.42, "DD-r²SCAN": 0.93, "HISS": 0.63, "r²SCAN": 0.06}, "its_width_at_0_K_eV": {"DD-r²SCAN": 0.5}, "absorbed_light_that_frees_the_carrier_eV": {"HSE06": 1.56, "DD-r²SCAN": 2.23, "HISS": 1.99, "r²SCAN": 1.05}, "doubts_on_the_cross_section": "A value over 1.8e-14 cm² passes what s-wave scattering allows at 300 K, so it only shows that the capture is very fast.", "direct_multiphonon_cross_section_at_300_K_cm²": {"HSE06": 2.9e-15, "DD-r²SCAN": 4.8e-17, "HISS": 6.7e-16, "r²SCAN": 2.6e-14}, "its_range_among_the_hybrids_in_decades": 1.8, "in_HSE06": {"coupling_eV_per_u½Å": 0.041, "coupling_taken_at": "Mg_B(+1)", "Sommerfeld_factor_at_300_K": 1.0, "coefficient_at_300_K_cm³_per_s": 2.1e-08, "cross_section_cm²": {"150 K": 3.3e-15, "450 K": 2.9e-15}, "its_activation_energy_near_300_K_eV": 0.0}}, "agreement_between_methods": {"the_level_lies": {"in the gap's lower half": "HSE06, DD-r²SCAN, HISS and r²SCAN"}, "the_lower_barrier_on_the_curves_is": {"the hole's": "HSE06, DD-r²SCAN, HISS and r²SCAN"}, "the_electron's_capture_is": {"inverted": "HSE06, DD-r²SCAN, HISS and r²SCAN"}, "the_hole's_capture_is": {"inverted": "HSE06, DD-r²SCAN, HISS and r²SCAN"}, "range_of_λ_among_the_hybrids_as_percent_of_its_mean": 17}, "atoms_in_HSE06": {"orbital_that_takes_the_carrier": "By Löwdin's projections at x = 0.5 and one k-point, which can make like atoms differ, it has 41% on N2 (mostly p) and 30% on N1 (mostly p), and 3% on the half of the atoms that is furthest from the defect.", "bonds_and_near_distances_that_change_most_Å_from_+1_to_0": ["N2–Mg1 1.989 → 1.900", "N1–Mg1 1.989 → 1.922", "N4–Mg1 2.112 → 2.168", "N2–B3 1.431 → 1.383", "B2–N1 1.431 → 1.388", "N6–B3 1.445 → 1.483"], "columns": "atom | place at x = 0, in Å from the defect's middle | move to x = 1, in Å | moments at x = 0 and 1, in μB | Bader charges likewise", "nearest_atoms": ["Mg1 | 0.00 0.00 -0.65 | 0.04 0.01 0.11 | 0.03 0.02 | 1.71 1.70", "N1 | 1.36 0.78 0.57 | 0.02 -0.04 0.06 | 0.48 0.14 | -1.88 -2.19", "N2 | -1.36 0.78 0.57 | -0.05 0.00 -0.16 | 0.48 0.04 | -1.88 -2.26", "N3 | 0.00 -1.58 0.56 | 0.02 -0.04 0.04 | 0.50 0.56 | -1.87 -1.79", "N4 | 0.00 0.01 -2.77 | 0.00 0.00 0.05 | 0.00 0.00 | -2.34 -2.34", "B1 | -1.27 2.19 0.73 | -0.04 -0.04 -0.13 | 0.03 0.01 | 2.29 2.28", "B2 | 2.54 -0.02 0.73 | 0.02 0.02 -0.01 | 0.03 0.01 | 2.29 2.29", "B3 | -2.54 -0.02 0.73 | -0.01 0.05 -0.11 | 0.03 0.00 | 2.29 2.29", "N5 | 0.00 2.90 0.76 | -0.01 -0.03 -0.13 | 0.01 0.00 | -2.29 -2.29", "N6 | -2.52 -1.46 0.75 | -0.01 0.01 -0.07 | 0.01 0.01 | -2.29 -2.28"]}, "curves_in_HSE06": {"columns": "x | Q in u½Å | the cell's energy in eV above its own minimum, of Mg_B(+1) | of Mg_B(0). Brackets mark a point that the curve leaves out, as one charge's electrons are changing their state there or before it, and a dash one that wasn't obtained.", "points": ["-2.42 | -3.52 | 2.598 | –", "-1.78 | -2.58 | 1.399 | –", "-1.16 | -1.69 | 0.600 | –", "-0.56 | -0.82 | 0.141 | (0.786)", "0.00 | 0.00 | 0.000 | 0.467", "0.25 | 0.36 | 0.028 | 0.265", "0.50 | 0.73 | 0.110 | 0.118", "0.75 | 1.09 | 0.247 | 0.030", "1.00 | 1.45 | 0.437 | 0.000", "1.54 | 2.24 | 1.014 | 0.142", "2.11 | 3.07 | (1.795) | 0.603", "2.69 | 3.91 | – | 1.404", "3.30 | 4.79 | – | 2.606"]}, "host_crystal": {"primitive_cell_Å": ["2.5040 0.0000 0.0000", "-1.2520 2.1685 0.0000", "0.0000 0.0000 6.6610"], "supercell_matrix": [[-2, 3, -1], [-2, 3, 1], [5, 3, -1]], "nearest_image_Å": 12.8, "means_over_directions_in_r²SCAN": {"optical_permittivity": 3.82, "static_permittivity": 5.16, "mean_longitudinal_optical_phonon_meV": 189}, "masses_of_one_band_and_valley_in_HSE06": {"electron": {"density_of_states": 1.2, "harmonic_mean": 0.63}, "hole": {"density_of_states": 2.4, "harmonic_mean": 1.3}}}, "notes_on_the_results": {"notes_with_values_in_HSE06_unless_they_name_another_method": ["In Mg_B(+1), Mg has left its site.", "In Mg_B(0), Mg has left its site.", "In r²SCAN the carrier changes its orbital on the defect between the minima. The curves keep to one orbital, so barriers beyond that change are less sure."]}, "run_times": ["HSE06 relaxation and search for lower electronic states in our DFT code, 3 runs (168 atoms): 21 to 32 s each on one H100.", "HSE06 in our DFT code: both charges' relaxations, the points of both curves, and the searches for lower electronic states (168 atoms): 156 s on one H100.", "HSE06 relaxation of the perfect supercell, and band edges in the primitive cell, in our DFT code (168 atoms): 11 s on one H200.", "HSE06 electron–phonon couplings with the band edges in our DFT code (168 atoms): 189 s on one H100.", "DD-r²SCAN in our DFT code: both charges' relaxations, the points of both curves, and the searches for lower electronic states (168 atoms): 174 s on one H100.", "DD-r²SCAN relaxation of the perfect supercell, and band edges in the primitive cell, in our DFT code (168 atoms): 18 s on one H200.", "HISS in our DFT code: both charges' relaxations, the points of both curves, and the searches for lower electronic states (168 atoms): 259 s on one H100.", "HISS relaxation of the perfect supercell, and band edges in the primitive cell, in our DFT code (168 atoms): 29 s on one H100.", "r²SCAN in our DFT code: both charges' relaxations, the points of both curves, and the searches for lower electronic states (168 atoms): 556 s on 32 vCPUs (AMD EPYC 9755).", "r²SCAN relaxation of the perfect supercell, and band edges in the primitive cell, in our DFT code (168 atoms): 11 s on 32 vCPUs (AMD EPYC)."]}